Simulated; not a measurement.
{"series": "Knocking atoms off bare TiN(100), then modified (N replaced by 2 O: 6 in the cell, or 8.4 per nm²), along the normal", "what_changes": "the kicked atoms", "about": "These values are gathered from the members' own records, and the series may have further members that aren't given here. A pair of members is compared in the methods that have both. The methods disagree on it if two put it in opposite orders, each by more than any stated margin, and it's otherwise too close to tell if one is within that margin. Signs are counted likewise. A percentage is null where the mean size is within the margin. Agreement between methods doesn't show that they're right.", "quantities": [{"quantity": "the least kick that takes it off, in eV", "methods_and_checks": ["Molecular dynamics in r²SCAN in VASP, on few k-points, with each threshold found to within 3%. Where surfaces are compared, each has one site, chosen for its few bonds to the host, and beside a foreign atom if any is. It needn't be the easiest site. A group's atoms all get the same velocity, and the threshold for a recoil of just one of them could be quite different. A sample was searched again in other functionals. Three thresholds in r²SCAN were checked against electron-beam damage. A threshold's largest part is the energy to free an atom, which was checked by 24 elements' cohesive energies, without zero-point or spin–orbit terms. In r²SCAN those are a mean of 0.36 eV (6%) off, and the differences between elements 0.51 eV (25%), of which 94% have the right sign. The three thresholds meet the marks that were set beforehand, and those differences miss theirs, of 20%. Neither check has a surface of this sort, so it's unchecked."], "members": [{"member": "O from atom 56, with 2 bonds to Ti", "r²SCAN": 10.6}, {"member": "O from atom 64, with 3 bonds to Ti", "r²SCAN": 11.1}, {"member": "Ti from atom 50, with 4 bonds to O", "r²SCAN": 15.1}, {"member": "TiO from atom 49, with 6 bonds to N, O and Ti", "note": "Its own record lists doubts.", "r²SCAN": 12.3}, {"member": "TiO from atom 50, with 4 bonds to O and Ti", "note": "Its own record lists doubts.", "r²SCAN": 13.5}, {"member": "TiO₃ from atom 50, with 5 bonds to O and Ti", "r²SCAN": 28.0}]}, {"quantity": "the frozen removal energy, in eV", "methods_and_checks": ["In VASP, on few k-points. The energy to take the kicked atoms far away with every atom frozen, theirs and the slab's, as single points on the r²SCAN structure. The slab and the free atoms are each neutral, and each the lowest that a few starting spins led to. The other methods start from r²SCAN's electronic states, and only rVV10 has long-range dispersion. Nothing relaxes, so it's more than a desorption energy. It can't be measured."], "members": [{"member": "O from atom 56, with 2 bonds to Ti", "r²SCAN": 9.27, "r²SCAN+rVV10": 9.32, "PBEsol": 9.69, "RPBE": 8.78}, {"member": "O from atom 64, with 3 bonds to Ti", "r²SCAN": 9.17, "r²SCAN+rVV10": 9.25, "PBEsol": 9.6, "RPBE": 8.61}, {"member": "Ti from atom 50, with 4 bonds to O", "r²SCAN": 15.1, "r²SCAN+rVV10": 15.34, "PBEsol": 15.81, "RPBE": 13.82}, {"member": "TiO from atom 49, with 6 bonds to N, O and Ti", "note": "Its own record lists doubts.", "r²SCAN": 11.92, "r²SCAN+rVV10": 12.34, "PBEsol": 12.39, "RPBE": 10.07}, {"member": "TiO from atom 50, with 4 bonds to O and Ti", "note": "Its own record lists doubts.", "r²SCAN": 13.28, "r²SCAN+rVV10": 13.6, "PBEsol": 13.45, "RPBE": 11.51}, {"member": "TiO₃ from atom 50, with 5 bonds to O and Ti", "r²SCAN": 17.26, "r²SCAN+rVV10": 17.65, "PBEsol": 17.48, "RPBE": 15.24}], "agreement": {"margin": 0.1, "all methods": {"on_each_member's_sign": {"agree": 6, "disagree": 0}, "on_each_pair's_order": {"agree": 14, "disagree": 0, "too_close_to_tell": 1}}, "r²SCAN+rVV10 against r²SCAN": {"on_each_member's_sign": {"agree": 6, "disagree": 0}, "on_each_pair's_order": {"agree": 14, "disagree": 0, "too_close_to_tell": 1}, "mean_difference": 0.25, "mean_absolute_difference_as_percent_of_the_mean_size": 2.0, "mean_absolute_difference_in_changes_between_members_as_percent_of_their_mean_size": 4.8}, "PBEsol against r²SCAN": {"on_each_member's_sign": {"agree": 6, "disagree": 0}, "on_each_pair's_order": {"agree": 14, "disagree": 0, "too_close_to_tell": 1}, "mean_difference": 0.403, "mean_absolute_difference_as_percent_of_the_mean_size": 3.2, "mean_absolute_difference_in_changes_between_members_as_percent_of_their_mean_size": 5.8}, "RPBE against r²SCAN": {"on_each_member's_sign": {"agree": 6, "disagree": 0}, "on_each_pair's_order": {"agree": 14, "disagree": 0, "too_close_to_tell": 1}, "mean_difference": -1.33, "mean_absolute_difference_as_percent_of_the_mean_size": 10.5, "mean_absolute_difference_in_changes_between_members_as_percent_of_their_mean_size": 20.3}}}]}